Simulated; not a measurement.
{"formula": "Cu2MgSnTe4", "space_group": "I-4", "property": "point defect", "of": {"defect": "Cu vacancy", "site": ["Cu", "2c", 0, 0.5, 0.25]}, "method": {"name": "r²SCAN+rVV10 supercell at one k-point, searched from several starting structures in PBEsol, corrected for its size, and set against HSE06's band edges", "program": "VASP 6.6.1, with our DFT code for the band edges and the permittivity, and pydefect 0.10.1 for the correction"}, "notes": ["The remaining notes are on the crystal's structure and ground state.", "The ground state's two gaps alone don't show whether spin–orbit coupling has inverted the bands.", "r²SCAN+rVV10 puts Cu's and Ag's filled d levels too high, so such a compound's gap is typically 0.6 to 1.1 eV too narrow, and can close.", "With spin–orbit coupling a gap in r²SCAN+rVV10 is usually too narrow, unless the bands are inverted, so it needn't be nearer the real one than the gap without."], "caution": "Some of these results are doubtful; see the notes after them.", "values": {"host_band_gap_eV": 0.71, "stable_charges": [0, -1], "transition_levels": [{"charges": "0/-1", "above_valence_band_eV": 0.05, "below_conduction_band_eV": 0.66, "kind": "shallow acceptor"}], "formation_energy_with_fermi_level_at_valence_band_top_eV": {"0": 0.63, "-1": 0.68}, "formation_energy_with_fermi_level_in_mid_gap_eV": 0.32, "growth_for_these_energies": {"favours_the_defect": "most", "chemical_potentials_from_elements_at_0_K_eV": {"Cu": -0.13}, "in_equilibrium_with": ["the phases into which the crystal would decompose, in its place", "solid MgTe from the Materials Project", "solid SnTe from the Materials Project", "solid Cu₅Sn₂Te₇ from the Materials Project", "solid MgTe₂ from the Materials Project"]}, "opposite_growth": {"chemical_potentials_from_elements_at_0_K_eV": {"Cu": 0.0}, "in_equilibrium_with": ["the phases into which the crystal would decompose, in its place", "elemental Cu"], "adds_to_formation_energy_eV": 0.13}}, "structure": {"cell": {"a": 6.178, "c": 12.358}, "sites": [["Cu", "2a", 0, 0, 0], ["Cu", "2c", 0, 0.5, 0.25], ["Mg", "2b", 0, 0, 0.5], ["Sn", "2d", 0, 0.5, 0.75], ["Te", "8g", 0.2196, 0.2509, 0.1233]], "relaxed_in": "r²SCAN+rVV10", "starting_structure": "a calculated one from the Open Quantum Materials Database"}, "ground_state": {"method": "r²SCAN+rVV10", "program": "our DFT code", "energy_above_hull_meV_per_atom": 30, "magnetic_order": "none"}, "notes_on_the_results": {"notes": ["Charges from +1 to −1 were calculated, in a supercell of 48 atoms whose images lie 11.6 Å apart. There, at one mean-value k-point, away from Γ, VASP relaxed seven defect structures with PBEsol, and then, with r²SCAN+rVV10, the best at each charge that the defect held. A relaxation stops, often at its first step in the second functional, once it is predicted to gain under 4 meV more in the first or 8 meV in the second, and that gain is counted. One that runs out of steps may have up to 50 meV left. The size correction (after Kumagai and Oba) uses a static permittivity of 11.8 to 12.0 by axis, from our DFT code's perturbation theory with r²SCAN. That functional gives this crystal a direct gap of only 0.30 eV, so the permittivity is a rough one, from a coarse k-mesh that avoids the points of high symmetry. Of two sites it is on the one that is lowest at a charge of −1, by 0.02 eV in PBEsol. Its other charges were started only there, and on another site its levels may differ.", "Aligned by the mean electrostatic potential, HSE06's valence-band top lies 0.41 eV below r²SCAN+rVV10's, and its conduction-band bottom 0.09 eV above r²SCAN+rVV10's, whose gap is 0.21 eV with the supercell's settings. These values leave out spin–orbit coupling, which narrows the ground state's gap by 0.15 eV. Unless it is said below, a deep level stays put while those edges move, so its depth changes by that edge's shift.", "The level (0/−1) is shallow: no deeper state of its hole was found by a search that began in PBEsol, and a hydrogen-like model with a calculated band mass of 0.49 free-electron masses binds it by roughly 0.047 eV.", "At a charge of −1, its 4 nearest Te (at first 2.58 Å away) move about 0.1 Å inwards.", "These energies put the crystal 30 meV per atom above its competing phases of other formulas, so it is taken as level with them, which narrows the chemical potentials' range or fixes them.", "With the Fermi level less than 0.03 eV below the conduction-band bottom its energy is below zero, so it would form until it had pushed the Fermi level back."], "on_the_method": {"known_error": "This sort of defect wasn't checked systematically, but donors' levels deeper than 0.1 eV were 0.4 eV from measured ones on average, and anion vacancies' 0.6 eV; formation energies were 0.5 eV off for Schottky and Frenkel pairs, nearly all in halides, and a like calculation of neutral oxygen vacancies was 0.8 eV off."}}, "run_times": {"this_property": ["Our DFT code, r²SCAN single point, 2 runs (8 atoms): 8 s (36 k-points) and 13 s (144 k-points) on 4 vCPUs (AMD EPYC).", "Our DFT code, r²SCAN single point with band energies, 3 runs (8 atoms, 5×5×5 k-mesh): from 11 s (bands at 3 k-points) to 29 s (bands at 80 k-points) on 4 vCPUs (AMD EPYC), summing to 53 s.", "Our DFT code, HSE06 single point with band energies, 2 runs (8 atoms, 75 k-points): 70 s (bands at 3 k-points) and 91 s (bands at 2 k-points) on 16 vCPUs.", "Our DFT code, HSE06 single point (8 atoms, 75 k-points): 54 s on 16 vCPUs (Intel Xeon).", "Our DFT code, r²SCAN single point with band energies (8 atoms, 75 k-points, bands at 4 k-points): 14 s on 4 vCPUs (Intel Xeon).", "Our DFT code, r²SCAN DFPT permittivity and Born charges with their ground state (8 atoms, 32 k-points): 14 min on 4 vCPUs (Intel Xeon).", "Our DFT code, r²SCAN DFPT Γ-point phonons with their ground state (8 atoms, 32 k-points): 14 min on 16 vCPUs (Intel Xeon).", "pydefect, finite-size charge corrections, 6 runs: 2 s each on 4 vCPUs, summing to 12 s.", "Its runs, timed or not, include those on the perfect crystal, and any on an element, but not those behind its hull of competing phases."]}}